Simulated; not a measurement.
{"property": "core-level binding energies and their shifts (XPS)", "surface": "bare cubic TaN(100), distorted", "species": "Ru(EtCp)2 (bis(ethylcyclopentadienyl)ruthenium), adsorbed whole. Its Ru is bonded to 1 Ta of the surface; 2 of its C are each bonded to 1 Ta of the surface. Within the adsorbate 3 Ru–C bonds opened. Within the slab 1 Ta–N bond opened.", "series": ["Core levels after adsorption of compounds of Ru on bare cubic TaN(100), distorted, changing the ligands", "Core levels after adsorption of Ru(EtCp)2 on the bare (100) faces of cubic nitrides and carbides, changing the compound"], "slab": "The slab was cut from the bulk crystal, with 3 atomic layers. The lowest is held at the bulk's places. The best arrangements from annealing with the learned potential PET-MAD-S were at most 0.01 eV lower in DFT. Here its cell has 48 Ta, 48 N, Ru, 14 C and 18 H in all, on 1.54 nm², which makes 0.65 of the added species per nm². Real cubic TaN has vacancies. This perfect, thin slab distorts, which lifts one top N in four and lowers the energy by about 0.17 eV for each top Ta. That pattern is this cell's, not a measured one, and an adsorbate can change it. The clean face is metastable, as a rearranged form of a slab of 64 atoms lies about 0.9 eV lower in r²SCAN+rVV10.", "definition": "A binding energy is the energy that takes one electron out of that atom's core shell, with the other electrons relaxed and the nuclei held, as in the main line of an X-ray photoelectron spectrum (XPS). It counts from the Fermi level. For a shift from a gas, the clean face's work function is added. A shift is this line less the other, so that a positive one is a higher binding energy. Its initial-state part is the change in the depth of the shell's Kohn–Sham level without a hole, and its final-state part is the rest, which is negative where the hole is better screened. Satellites, multiplets and vibrations are left out.", "method": "Plane-wave PAW DFT in VASP 6.6.1, in r²SCAN, RPBE and PBEsol, all on that one structure, with a cutoff of 450 eV, real-space projectors, Gaussian smearing of 0.15 eV, a Γ-centred 3×3 mesh, and the Coulomb kernel cut off across the vacuum. The PAW files are Ta_pv, N_GW, Ru, C and H. Each energy is the difference of two self-consistent total energies, with and without the hole (ΔSCF). The hole is spherical and has no spin, and the rest of the core is frozen. The runs have no spin. The electron goes to the Fermi level. Our own classical correction, for a charge and its mirror image with the calculated dipole, takes out the repulsion of the hole's periodic images. Charges are Bader's, from critic2, and count the hole's own. They're only a rough guide to a shift, since a hole makes its atom's basin swell, and the border between two atoms of one element moves easily. So a species' gain of Bader electrons overstates what the hole draws from the slab, most of all where its atom is bonded to the surface. A bond here is a distance within about 0.4 Å of the sum of two covalent radii.", "scale": "The calculation gives only differences, so each functional is made to match one measured line of each element, which no shift depends on: Ru 3d5/2 at 280 eV from the Fermi level in ruthenium (as given by the X-Ray Data Booklet); C 1s at 290.84 eV in CH4 gas (as given by Wang and Chong, 2025); Ta 4f7/2 at 21.6 eV from the Fermi level in tantalum (as given by the X-Ray Data Booklet); N 1s at 405.52 eV in NH3 gas (as given by Jana and Herbert, 2023).", "known_errors": "Our lab check was on faces of metals, clean and with atoms or small molecules. r²SCAN missed 19 measured shifts of the substrate's own top atoms by 0.07 eV on average, or 20% of their mean size (RPBE by 0.06 eV and PBEsol by 0.06 eV), and by 0.1 at most, and had the right sign in 15 of the 15 of 0.2 eV or more. It missed 34 binding energies by 0.20 eV on average, or 0.05% (RPBE by 0.26 eV and PBEsol by 0.27 eV), and by 0.7 at most. In a change of those from one species or surface to another it missed by 0.29 eV, or 23% of the changes' mean size. That met our own marks. It had no case like this one, with such a species on this sort of substrate, so these values' errors may be larger. A transition metal's own line in a compound is less sure: r²SCAN missed 6 measured shifts of Ti, Cr, Fe and Co between gases by 0.45 eV on average, or 18% (HSE06 by 0.30 eV). The scale of Ru and Ta is set in a metallic crystal, and carries over to other materials less well. On such scales r²SCAN's binding energies of gases were off from measurements by -0.1 to +0.1 eV for Sn, -1.2 to -0.3 eV for Ti, -1.1 to -0.3 eV for Cr, +0.3 to +0.4 eV for Fe and +0.2 to +0.9 eV for Co (at most 0.3%), and no other element was tested. A distance between such a line and another element's has that error too, and shifts between like compounds should be surer. On the molecules by which we chose the PAW files, r²SCAN's shifts differed on average from those of all-electron PySCF, whose whole core relaxes, by 0.34 eV for Ru (5%; 3 molecules; 0.07 eV in the final-state part alone), 0.05 eV for C (1%; 10 molecules; 0.03 eV in the final-state part alone), 0.19 eV for Ta (6%; 3 molecules; 0.07 eV in the final-state part alone) and 0.04 eV for N (1%; 8 molecules; 0.02 eV in the final-state part alone). In tests on Al, Cu or Ru, a line moved by 0.02 eV on average and 0.07 at most with the holes twice as far apart, at the same coverage (6 holes, in PBEsol); by 0.01 eV on average and 0.02 at most with a finer k-mesh (6 holes, in PBEsol); by 0.04 eV on average and 0.14 at most with a cutoff of 600 eV and exact projectors (6 holes, in r²SCAN). At the top of a tall species the holes' distance moved one by 0.11 eV. No thicker slab of a metal was tested. No shift of a surface species from a free molecule was checked against measurements, and such a one also has the error of the face's vacuum level. The lines are for this coverage, and include the field of the species in the other cells. In three PBEsol tests outside metals, a quarter of the coverage moved a line by 0.14 to 0.37 eV, or 14 to 27% of the species' change to the vacuum level. A line also depends on its structure: bonds 0.02 Å shorter moved one molecule's Hf 4f by 0.22 eV.", "doubts_on_the_structure": ["With the adsorbate, r²SCAN+rVV10 has a magnetic state about 0.04 eV lower, which wasn't taken.", "It counts as whole, but has 3 Ru–C bonds stretched by over 18%, and so has gone part of the way to a reaction."], "substrate": {"about": "Its own lines are of a hole in a supercell of 128 atoms of the bulk crystal, at the slab's calculated lattice. The scales' crystals have lattices of their own, so even a pure metal's line can differ a little from the one that sets its scale.", "doubt": "Ta's levels in the clean slab's middle lie 0.8 eV higher than the bulk's, from the Fermi level in r²SCAN. So the slab is probably too thin, or too distorted, and its lines and shifts may be off by as much.", "binding_energy_eV": {"Ta 4f7/2": {"r²SCAN": 24.02, "RPBE": 23.92, "PBEsol": 23.89}, "N 1s": {"r²SCAN": 398.42, "RPBE": 398.45, "PBEsol": 398.64}}, "clean_face's_work_function_eV": {"r²SCAN": 3.28, "RPBE": 3.18, "PBEsol": 3.49}, "work_function_with_the_species_in_r²SCAN_eV": 3.15}, "lines": [{"line": "Ru 3d5/2", "atom": "Ru1", "which_is": "Ru in Ru(EtCp)2, bonded to 7 C, and to Ta of the surface", "atoms_like_it_with_itself": 1, "bond_lengths_ang": {"C": "2.17 to 2.50", "surface Ta": [2.28]}, "height_over_the_clean_face's_outermost_heavy_atom_ang": 2.2, "binding_energy_eV": {"r²SCAN": 279.54, "RPBE": 279.48, "PBEsol": 279.44}, "shifts": [{"from": "free Ru(EtCp)2's Ru bonded to 10 C", "eV": {"r²SCAN": -2.67, "RPBE": -2.71, "PBEsol": -2.5}, "initial-state_part_in_r²SCAN_eV": -0.13, "final-state_part_in_r²SCAN_eV": -2.54}], "in_r²SCAN": {"bader_charge_without_and_with_the_hole_e": [0.06, -0.18], "species'_gain_of_bader_electrons_with_the_hole": 0.99, "correction_for_the_hole's_images_already_included_eV": 0.0}}, {"line": "C 1s", "atom": "C2", "which_is": "C in Ru(EtCp)2, bonded to H and 2 C, and to Ta of the surface", "atoms_like_it_with_itself": 1, "bond_lengths_ang": {"H": [1.1], "C": [1.52, 1.52], "surface Ta": [2.27]}, "height_over_the_clean_face's_outermost_heavy_atom_ang": 1.6, "binding_energy_eV": {"r²SCAN": 283.7, "RPBE": 283.72, "PBEsol": 283.8}, "shifts": [{"from": "free Ru(EtCp)2's C bonded to H, 2 C and Ru (the one at 289.87 eV in r²SCAN, 1.43, 1.43 and 2.18 Å from its heavy neighbours)", "eV": {"r²SCAN": -2.89, "RPBE": -2.9, "PBEsol": -2.71}, "initial-state_part_in_r²SCAN_eV": -0.78, "final-state_part_in_r²SCAN_eV": -2.11}], "in_r²SCAN": {"bader_charge_without_and_with_the_hole_e": [-0.28, -1.12], "species'_gain_of_bader_electrons_with_the_hole": 0.73, "correction_for_the_hole's_images_already_included_eV": -0.01}}, {"line": "C 1s", "atom": "C3", "which_is": "C in Ru(EtCp)2, bonded to H and 2 C, and to Ta of the surface", "atoms_like_it_with_itself": 1, "bond_lengths_ang": {"H": [1.09], "C": [1.39, 1.52], "surface Ta": [2.47]}, "height_over_the_clean_face's_outermost_heavy_atom_ang": 1.6, "binding_energy_eV": {"r²SCAN": 283.99, "RPBE": 283.98, "PBEsol": 284.07}, "shifts": [{"from": "free Ru(EtCp)2's C bonded to H, 2 C and Ru (the one at 289.76 eV in r²SCAN, 1.43, 1.43 and 2.18 Å from its heavy neighbours)", "eV": {"r²SCAN": -2.5, "RPBE": -2.54, "PBEsol": -2.34}, "initial-state_part_in_r²SCAN_eV": -0.31, "final-state_part_in_r²SCAN_eV": -2.19}], "in_r²SCAN": {"bader_charge_without_and_with_the_hole_e": [-0.32, -1.26], "species'_gain_of_bader_electrons_with_the_hole": 0.75, "correction_for_the_hole's_images_already_included_eV": -0.01}}, {"line": "C 1s", "atom": "C4", "which_is": "C in Ru(EtCp)2, bonded to H, 2 C and Ru", "atoms_like_it_with_itself": 6, "bond_lengths_ang": {"H": [1.08], "C": [1.41, 1.42], "Ru": [2.5]}, "height_over_the_clean_face's_outermost_heavy_atom_ang": 4.2, "doubt": "The hole draws much of an electron from the slab, although it lies over 4 Å above the surface. That state may be weak in a spectrum, whose main line would then lie higher.", "binding_energy_eV": {"r²SCAN": 284.65, "RPBE": 284.57, "PBEsol": 284.61}, "shifts": [{"from": "free Ru(EtCp)2's C bonded to H, 2 C and Ru (the mean of 6 such atoms, at 289.82 eV in r²SCAN, which lie from 289.76 to 289.88)", "eV": {"r²SCAN": -1.89, "RPBE": -2.0, "PBEsol": -1.85}, "initial-state_part_in_r²SCAN_eV": 0.05, "final-state_part_in_r²SCAN_eV": -1.94}], "in_r²SCAN": {"bader_charge_without_and_with_the_hole_e": [0.0, -1.26], "species'_gain_of_bader_electrons_with_the_hole": 0.72, "range_of_the_like_atoms'_initial-state_shifts_from_this_one_eV": [-0.34, 0.4], "correction_for_the_hole's_images_already_included_eV": -0.05}}, {"line": "C 1s", "atom": "C5", "which_is": "C in Ru(EtCp)2, bonded to 3 C and Ru", "atoms_like_it_with_itself": 1, "bond_lengths_ang": {"C": [1.42, 1.43, 1.49], "Ru": [2.41]}, "height_over_the_clean_face's_outermost_heavy_atom_ang": 3.1, "binding_energy_eV": {"r²SCAN": 284.86, "RPBE": 284.77, "PBEsol": 284.87}, "shifts": [{"from": "free Ru(EtCp)2's C bonded to 3 C and Ru", "eV": {"r²SCAN": -1.82, "RPBE": -1.93, "PBEsol": -1.77}, "initial-state_part_in_r²SCAN_eV": 0.21, "final-state_part_in_r²SCAN_eV": -2.03}], "in_r²SCAN": {"bader_charge_without_and_with_the_hole_e": [-0.2, -1.24], "species'_gain_of_bader_electrons_with_the_hole": 0.71, "correction_for_the_hole's_images_already_included_eV": -0.03}}, {"line": "C 1s", "atom": "C6", "which_is": "C in Ru(EtCp)2, bonded to 3 C", "atoms_like_it_with_itself": 1, "bond_lengths_ang": {"C": [1.39, 1.43, 1.49]}, "height_over_the_clean_face's_outermost_heavy_atom_ang": 2.5, "binding_energy_eV": {"r²SCAN": 284.19, "RPBE": 284.13, "PBEsol": 284.28}, "shifts": [{"from": "free Ru(EtCp)2's C bonded to 3 C and Ru", "eV": {"r²SCAN": -2.48, "RPBE": -2.57, "PBEsol": -2.36}, "initial-state_part_in_r²SCAN_eV": 0.2, "final-state_part_in_r²SCAN_eV": -2.68}], "in_r²SCAN": {"bader_charge_without_and_with_the_hole_e": [0.01, -1.23], "species'_gain_of_bader_electrons_with_the_hole": 0.9, "correction_for_the_hole's_images_already_included_eV": 0.0}}, {"line": "C 1s", "atom": "C7", "which_is": "C in Ru(EtCp)2, bonded to 2 H and 2 C", "atoms_like_it_with_itself": 1, "bond_lengths_ang": {"H": [1.1, 1.1], "C": [1.49, 1.53]}, "height_over_the_clean_face's_outermost_heavy_atom_ang": 2.9, "binding_energy_eV": {"r²SCAN": 285.53, "RPBE": 285.47, "PBEsol": 285.4}, "shifts": [{"from": "free Ru(EtCp)2's C bonded to 2 H and 2 C", "eV": {"r²SCAN": -1.62, "RPBE": -1.71, "PBEsol": -1.58}, "initial-state_part_in_r²SCAN_eV": 0.19, "final-state_part_in_r²SCAN_eV": -1.81}], "in_r²SCAN": {"bader_charge_without_and_with_the_hole_e": [0.02, -1.1], "species'_gain_of_bader_electrons_with_the_hole": 0.58, "correction_for_the_hole's_images_already_included_eV": -0.04}}, {"line": "C 1s", "atom": "C8", "which_is": "C in Ru(EtCp)2, bonded to 2 H and 2 C", "atoms_like_it_with_itself": 1, "bond_lengths_ang": {"H": [1.09, 1.11], "C": [1.49, 1.53]}, "height_over_the_clean_face's_outermost_heavy_atom_ang": 2.7, "binding_energy_eV": {"r²SCAN": 285.65, "RPBE": 285.56, "PBEsol": 285.48}, "shifts": [{"from": "free Ru(EtCp)2's C bonded to 2 H and 2 C", "eV": {"r²SCAN": -1.5, "RPBE": -1.62, "PBEsol": -1.51}, "initial-state_part_in_r²SCAN_eV": 0.63, "final-state_part_in_r²SCAN_eV": -2.13}], "in_r²SCAN": {"bader_charge_without_and_with_the_hole_e": [0.11, -1.06], "species'_gain_of_bader_electrons_with_the_hole": 0.61, "correction_for_the_hole's_images_already_included_eV": -0.02}}, {"line": "C 1s", "atom": "C9", "which_is": "C in Ru(EtCp)2, bonded to 3 H and C", "atoms_like_it_with_itself": 2, "bond_lengths_ang": {"H": [1.09, 1.09, 1.09], "C": [1.53]}, "height_over_the_clean_face's_outermost_heavy_atom_ang": 4.4, "doubt": "With a hole in every cell the work function is under 2 eV, so the species probably draws too many electrons. In one such test, putting the holes twice as far apart cut those by 30%, and the line by 0.11 eV. The hole draws much of an electron from the slab, although it lies over 4 Å above the surface. That state may be weak in a spectrum, whose main line would then lie higher.", "binding_energy_eV": {"r²SCAN": 285.97, "RPBE": 285.88, "PBEsol": 285.81}, "shifts": [{"from": "free Ru(EtCp)2's C bonded to 3 H and C", "eV": {"r²SCAN": -1.03, "RPBE": -1.16, "PBEsol": -0.98}, "initial-state_part_in_r²SCAN_eV": 0.31, "final-state_part_in_r²SCAN_eV": -1.34}], "in_r²SCAN": {"bader_charge_without_and_with_the_hole_e": [-0.01, -1.11], "species'_gain_of_bader_electrons_with_the_hole": 0.66, "range_of_the_like_atoms'_initial-state_shifts_from_this_one_eV": [0.0, 0.06], "correction_for_the_hole's_images_already_included_eV": -0.09}}, {"line": "Ta 4f7/2", "atom": "Ta10", "which_is": "surface Ta bonded to 5 N, and to C of the species", "atoms_like_it_with_itself": 2, "bond_lengths_ang": {"N": [2.16, 2.2, 2.23, 2.3, 2.3], "species C": [2.27]}, "height_over_the_clean_face's_outermost_heavy_atom_ang": -0.5, "binding_energy_eV": {"r²SCAN": 23.94, "RPBE": 23.76, "PBEsol": 23.71}, "shifts": [{"from": "the substrate's own line", "eV": {"r²SCAN": -0.08, "RPBE": -0.16, "PBEsol": -0.18}, "initial-state_part_in_r²SCAN_eV": -0.14, "final-state_part_in_r²SCAN_eV": 0.06}], "in_r²SCAN": {"bader_charge_without_and_with_the_hole_e": [2.0, 1.46], "correction_for_the_hole's_images_already_included_eV": 0.0}}, {"line": "Ta 4f7/2", "atom": "Ta11", "which_is": "surface Ta bonded to 5 N, and to Ru of the species", "atoms_like_it_with_itself": 1, "bond_lengths_ang": {"N": [2.15, 2.19, 2.23, 2.32, 2.76], "species Ru": [2.28]}, "height_over_the_clean_face's_outermost_heavy_atom_ang": 0.0, "binding_energy_eV": {"r²SCAN": 23.95, "RPBE": 23.75, "PBEsol": 23.7}, "shifts": [{"from": "the substrate's own line", "eV": {"r²SCAN": -0.07, "RPBE": -0.16, "PBEsol": -0.19}, "initial-state_part_in_r²SCAN_eV": -0.48, "final-state_part_in_r²SCAN_eV": 0.41}], "in_r²SCAN": {"bader_charge_without_and_with_the_hole_e": [1.89, 1.45], "correction_for_the_hole's_images_already_included_eV": 0.0}}], "agreement_of_the_functionals": {"shifts_whose_sign_they_agree_on": 9, "shifts_whose_sign_they_disagree_on": 0, "other_shifts_within_0.1_eV_of_zero_in_one_or_more": 2, "their_mean_span": "0.16 eV, or 9% of the shifts' mean size"}, "clean_face's_top_atoms'_binding_energies_in_r²SCAN_eV": ["Ta bonded to 5 N, 0.7 Å deep: 23.85"], "structure": {"about": "In Å, with z along the outward normal. The atoms with lines are numbered, and the rest of the species and the slab's nearest atoms follow.", "cell_ang": [[12.409, 0.0, 0.0], [0.0, 12.409, 0.0], [0.0, 0.0, 20.0]], "atoms": ["Ru1 0.00 0.00 0.00", "C2 -0.17 3.30 -0.54", "C3 1.34 3.49 -0.53", "C4 0.46 -1.34 2.06", "C5 0.64 -2.14 0.90", "C6 1.93 2.57 0.33", "C7 3.37 2.54 0.70", "C8 1.84 -2.96 0.54", "C9 3.61 2.60 2.21", "Ta10 -0.84 3.34 -2.71", "Ta11 -0.63 0.23 -2.18", "C -0.62 -2.15 0.21", "C 1.66 -4.45 0.80", "C -0.86 -0.84 2.08", "C -1.54 -1.33 0.93", "H -0.91 -2.91 -0.51", "H 2.06 -2.80 -0.53", "H 2.72 -2.58 1.07", "H 1.48 -4.64 1.86", "H 2.55 -5.00 0.49", "H 0.80 -4.84 0.23", "H 1.25 -1.11 2.76", "H -1.27 -0.17 2.82", "H -2.59 -1.21 0.71", "C 0.92 1.74 0.91", "C -0.38 2.13 0.41", "H 1.09 1.29 1.88", "H 3.83 1.62 0.30", "H 3.89 3.38 0.21", "H 3.19 1.72 2.71", "H 3.14 3.48 2.65", "H 4.67 2.63 2.43", "H 1.79 4.48 -0.64", "H -0.67 4.19 -0.12", "H -1.26 2.17 1.04", "N 0.74 1.77 -2.81", "N -2.33 1.77 -2.58", "N 0.75 -1.34 -2.81", "N -2.31 4.94 -2.38", "N -2.26 -1.25 -2.52", "N -0.82 3.56 -5.00", "N 0.74 5.01 -2.78", "Ta 2.43 -2.91 -2.84", "Ta -0.89 -2.88 -2.88", "Ta 2.30 3.38 -2.79", "N 3.79 1.80 -2.39", "N -0.80 0.15 -4.94", "N 3.87 -7.48 -2.49", "N -2.43 8.02 -2.40", "N 3.84 -4.39 -2.12", "N 0.72 -4.38 -2.68", "Ta -2.21 1.83 -4.90", "Ta -3.83 3.46 -2.86", "Ta 0.55 1.84 -4.94", "Ta 2.35 0.22 -2.78", "Ta -2.47 4.90 -4.78", "N 3.91 -1.29 -2.46", "Ta 2.41 -5.84 -2.85", "Ta -0.91 6.51 -2.85"]}, "run_times": ["the ground state of a slab in VASP, in PBEsol and then RPBE and then r²SCAN (129 atoms): 3,146 s on 16 vCPUs (AMD EPYC).", "a core hole of a slab in VASP, in PBEsol and then RPBE and then r²SCAN, 11 runs (129 atoms): 1,857 to 4,572 s each on 16 vCPUs (AMD EPYC, Intel Xeon)."]}